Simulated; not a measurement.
{"material": "amorphous SiO₂/largely crystalline HfO₂ with an oxide layer of 75% Ga and 25% La", "family": "dipole layers between amorphous silica and largely crystalline hafnia", "design": {"dopant": "Ga", "codopant": "La", "share": 25}, "added_cations_1e14_per_cm2": {"Ga": 5.44, "La": 1.81}, "method": "Learned potentials made this structure. NEP89 quenched the two films, and PET-MAD relaxed them, and then, with every mass set to 25 u, melted the middle of the stack at 5000 K, held it at 3200 K for 4.5 ps, cooled it to 1400 K in 9 ps and then to 100 K, and relaxed it. r²SCAN at 500 eV (PAW, Γ point, dipole correction) then relaxed it for up to 12 steps, towards 0.12 eV/Å. Atoms tagged 0 stayed where the potentials put them, and those tagged 2 moved as one body. The undoped stacks' and crystalline oxides' values were calculated beforehand in the DFT code, with the same PAW files. A threshold shift is the vacuum step of a blank, which is the same stack with a layer of HfO₂, less this stack's.", "check_against_measurements": "This method missed its check: for six elements, differences between mean shifts were 0.32 V off, where 0.25 was allowed and predicting no change gives 0.44. That supports a large change's direction, and not its size. The other quantities are unchecked. No measured shift was compared for Ga.", "limits": "There is no silicon channel, gate metal or fixed charge, and the layer was put at the interface by hand. The potentials have no explicit long-range electrostatics. PET-MAD's energies favour large dipoles more than r²SCAN's do, so it probably exaggerates differences between layers. The slab's free faces can set its gap. The melt's height is fixed by an assumed volume for each oxide, which the added thickness mostly repeats.", "note": "This is one small glass. Its step scatters from glass to glass by 0.6 to 1.2 V, depending on the layer, so only the mean of many is a prediction. A state's shares are as the DFT code divides it among the atoms, and another division would give other shares.", "zero_of_the_shifts": "The blank only adds HfO₂ to HfO₂, which should shift nothing, yet its vacuum step lies 0.26 ± 0.05 V from that of the stack with no layer, for an unknown cause. So the zero of these shifts is unsure by about that much, and those from the blank were mostly more negative than the measured ones. This layer's mean shift is negative from the blank and positive from the stack with no layer, so the calculation doesn't show which way it moves a threshold.", "threshold_shift_of_all_cells_V": {"mean": -0.151, "standard_error": 0.07, "cells": 128, "mean_from_the_stack_with_no_layer": 0.114}, "r2SCAN": {"vacuum_step_hafnia_less_silica_eV": -1.907, "slab_gap_eV": 4.182, "highest_filled_state_shares": {"Si": 0.01, "O": 0.94, "Hf": 0.02, "Ga": 0.01, "La": 0.02}, "lowest_empty_state_shares": {"Si": 0.0, "O": 0.43, "Hf": 0.51, "Ga": 0.05, "La": 0.0}, "threshold_shift_V": 0.281, "largest_force_left_eV_per_angstrom": 0.076, "dopants": {"Ga": {"effective_coordination_number": 4.52, "oxygen_bond_angstrom": 1.916, "share_of_its_oxygens_on_Si": 0.13, "share_of_its_oxygens_on_Hf": 0.87}, "La": {"effective_coordination_number": 4.3, "oxygen_bond_angstrom": 2.378, "share_of_its_oxygens_on_Si": 0.67, "share_of_its_oxygens_on_Hf": 0.56}}, "Si_O_Si_bridges": 43, "oxygens_on_one_Si": 10, "O_O_bonds": 0}, "structure_from_the_learned_potentials": {"cell_angstrom": [10.5, 10.5, 29.0], "elements": "Si Si O O Si O O Si O Si Si Si O O O O Si Si O O O O Si O O O O O Si O Si O O O O O Si O Si O Si O O O O O O O O O Si O Si Si Si Si O Si O O O O O Si Si O O O O O O Si O O O O O O Hf O O O O O Hf O O Hf O Hf O O Hf O O O Hf Hf O Hf Hf O O Hf O O O O Hf Hf O Hf Hf Hf O O O O Hf O O O O O O O Hf O Hf Hf O O Hf O O O O Hf Hf Hf O Hf O O O O O Ga Ga Ga O O Ga O La O Ga O O O Ga O O La", "tags": "10011110111001011101001010100101101010011100011111101000111000010011101011221221211222222111112112122221121222212121111222111111212221212121112211111111111111111111", "positions_angstrom": [[6.785, 1.529, 14.436], [10.06, 7.42, 6.418], [2.42, 7.739, 7.556], [3.722, 8.292, 9.948], [9.475, 0.826, 15.733], [0.377, 3.463, 9.382], [6.144, 5.661, 10.267], [6.4, 3.985, 6.964], [5.606, 10.049, 10.514], [2.43, 0.393, 12.133], [7.999, 2.373, 11.658], [7.18, 6.887, 6.111], [9.618, 8.591, 7.469], [3.705, 9.895, 12.15], [2.889, 2.609, 8.48], [0.532, 9.468, 10.039], [10.138, 4.137, 10.61], [7.358, 4.659, 9.783], [6.654, 5.325, 6.021], [8.15, 7.844, 14.644], [2.307, 5.9, 5.76], [6.117, 7.909, 5.381], [4.791, 5.161, 11.145], [0.992, 3.598, 6.954], [4.241, 4.021, 10.105], [8.722, 7.001, 5.552], [9.531, 8.639, 12.416], [6.251, 1.048, 8.528], [8.091, 9.01, 7.834], [5.198, 4.678, 12.617], [3.432, 8.661, 8.406], [2.16, 0.905, 10.608], [10.205, 0.396, 17.108], [0.709, 1.144, 8.402], [7.107, 3.379, 10.763], [4.889, 4.062, 7.534], [9.525, 8.599, 14.079], [2.571, 5.163, 8.235], [4.986, 8.916, 6.006], [1.194, 7.445, 11.509], [1.523, 0.104, 9.351], [0.235, 7.709, 14.626], [0.806, 8.001, 5.514], [0.138, 6.085, 7.178], [6.625, 2.439, 6.383], [7.817, 1.2, 15.772], [7.805, 0.983, 10.867], [9.556, 10.153, 14.615], [9.544, 2.974, 11.625], [8.906, 5.105, 10.16], [1.882, 6.051, 11.878], [2.778, 10.134, 8.399], [0.428, 8.872, 11.58], [1.266, 2.675, 8.289], [3.678, 4.028, 8.6], [6.469, 0.862, 6.903], [3.375, 6.007, 11.28], [4.605, 8.965, 11.156], [7.645, 2.214, 13.221], [7.447, 4.266, 8.163], [7.717, 10.283, 6.847], [4.834, 8.659, 7.612], [3.55, 8.438, 5.319], [6.866, 0.197, 9.806], [1.484, 5.181, 7.009], [7.299, 7.582, 7.597], [0.844, 4.837, 11.444], [7.861, 9.508, 9.326], [10.152, 2.308, 15.412], [5.354, 0.035, 5.978], [5.33, 7.881, 12.068], [2.321, 7.546, 5.941], [6.282, 5.799, 15.336], [5.124, 7.964, 19.632], [3.736, 4.421, 23.63], [6.181, 7.915, 23.677], [7.945, 2.806, 17.96], [6.501, 6.163, 21.865], [7.618, 0.915, 22.145], [3.369, 3.52, 14.925], [3.78, 6.16, 21.669], [3.384, 5.803, 17.988], [5.155, 0.747, 19.373], [9.035, 9.663, 21.668], [7.618, 4.414, 22.151], [8.989, 7.916, 23.626], [3.735, 0.916, 23.62], [2.369, 7.912, 22.147], [6.176, 0.911, 23.67], [4.032, 2.662, 19.595], [4.919, 8.255, 16.634], [8.722, 5.746, 17.377], [8.94, 9.67, 19.439], [5.37, 4.221, 20.016], [8.982, 0.917, 23.622], [10.218, 8.21, 18.916], [3.317, 9.467, 16.39], [10.283, 6.163, 23.254], [2.586, 7.855, 20.022], [2.369, 4.414, 22.151], [5.034, 9.661, 23.249], [6.5, 2.665, 21.863], [1.255, 9.664, 21.867], [6.591, 0.974, 17.88], [7.659, 9.856, 17.965], [6.18, 4.41, 23.681], [2.588, 9.878, 18.274], [9.028, 2.668, 21.669], [5.032, 6.162, 23.257], [2.366, 0.915, 22.15], [3.779, 2.671, 21.671], [9.117, 6.356, 19.348], [7.621, 7.913, 22.151], [9.793, 4.064, 16.579], [1.25, 6.163, 21.86], [2.446, 0.892, 16.208], [3.882, 6.014, 15.223], [7.982, 7.886, 20.032], [9.206, 2.484, 19.602], [8.987, 4.421, 23.627], [3.782, 9.661, 21.665], [1.249, 2.664, 21.86], [0.227, 3.078, 18.34], [8.192, 4.483, 19.889], [2.72, 4.322, 19.998], [1.996, 7.849, 16.933], [1.384, 1.111, 18.183], [2.58, 1.145, 20.019], [10.282, 9.662, 23.256], [4.434, 6.08, 19.663], [0.931, 7.911, 23.677], [0.925, 0.915, 23.678], [5.031, 2.664, 23.256], [5.33, 2.853, 17.826], [0.93, 4.411, 23.677], [6.168, 0.128, 14.005], [3.738, 7.914, 23.619], [4.029, 9.55, 19.668], [10.28, 2.664, 23.254], [1.995, 6.903, 15.133], [7.804, 1.021, 19.957], [4.017, 2.212, 16.261], [6.505, 9.662, 21.857], [9.028, 6.165, 21.669], [2.488, 1.654, 13.088], [6.006, 5.833, 18.158], [1.924, 5.689, 13.456], [1.862, 4.587, 18.241], [1.415, 7.544, 18.639], [4.941, 6.4, 16.719], [0.587, 5.84, 18.964], [10.363, 0.775, 19.608], [8.078, 6.161, 15.492], [2.76, 2.777, 17.903], [5.69, 8.43, 14.193], [1.099, 4.852, 16.397], [6.657, 4.16, 18.592], [1.165, 9.948, 12.53], [3.031, 8.559, 14.649], [9.155, 4.825, 14.901], [4.891, 4.584, 14.395], [5.018, 0.428, 16.64], [5.742, 2.677, 14.988], [1.304, 3.315, 13.844]]}, "structure_after_r2SCAN": {"cell_angstrom": [10.5, 10.5, 29.0], "elements": "Si Si O O Si O O Si O Si Si Si O O O O Si Si O O O O Si O O O O O Si O Si O O O O O Si O Si O Si O O O O O O O O O Si O Si Si Si Si O Si O O O O O Si Si O O O O O O Si O O O O O O Hf O O O O O Hf O O Hf O Hf O O Hf O O O Hf Hf O Hf Hf O O Hf O O O O Hf Hf O Hf Hf Hf O O O O Hf O O O O O O O Hf O Hf Hf O O Hf O O O O Hf Hf Hf O Hf O O O O O Ga Ga Ga O O Ga O La O Ga O O O Ga O O La", "tags": "10011110111001011101001010100101101010011100011111101000111000010011101011221221211222222111112112122221121222212121111222111111212221212121112211111111111111111111", "positions_angstrom": [[6.84, 1.683, 14.403], [10.06, 7.42, 6.418], [2.42, 7.739, 7.556], [3.72, 8.309, 9.945], [9.553, 1.064, 15.724], [0.414, 3.493, 9.386], [6.148, 5.716, 10.187], [6.4, 3.985, 6.964], [5.643, 10.067, 10.507], [2.507, 0.449, 12.122], [8.035, 2.427, 11.612], [7.18, 6.887, 6.111], [9.618, 8.591, 7.469], [3.768, 9.928, 12.131], [2.889, 2.609, 8.48], [0.527, 9.543, 10.04], [10.157, 4.196, 10.586], [7.372, 4.706, 9.76], [6.654, 5.325, 6.021], [8.188, 8.098, 14.633], [2.307, 5.9, 5.76], [6.117, 7.909, 5.381], [4.8, 5.249, 11.087], [0.992, 3.598, 6.954], [4.244, 4.062, 10.102], [8.722, 7.001, 5.552], [9.54, 8.834, 12.417], [6.251, 1.048, 8.528], [8.091, 9.01, 7.834], [5.264, 4.806, 12.552], [3.432, 8.661, 8.406], [2.216, 0.938, 10.593], [10.232, 0.678, 17.149], [0.709, 1.144, 8.402], [7.122, 3.439, 10.751], [4.889, 4.062, 7.534], [9.571, 8.823, 14.074], [2.571, 5.163, 8.235], [4.986, 8.916, 6.006], [1.162, 7.527, 11.489], [1.548, 0.136, 9.353], [0.267, 7.9, 14.598], [0.806, 8.001, 5.514], [0.138, 6.085, 7.178], [6.625, 2.439, 6.383], [7.895, 1.427, 15.738], [7.835, 1.033, 10.832], [9.662, 10.372, 14.628], [9.575, 3.021, 11.578], [8.923, 5.156, 10.126], [1.873, 6.143, 11.847], [2.778, 10.134, 8.399], [0.443, 8.976, 11.579], [1.266, 2.675, 8.289], [3.678, 4.028, 8.6], [6.469, 0.862, 6.903], [3.358, 6.056, 11.238], [4.63, 8.986, 11.117], [7.723, 2.287, 13.18], [7.447, 4.266, 8.163], [7.717, 10.283, 6.847], [4.834, 8.659, 7.612], [3.55, 8.438, 5.319], [6.895, 0.218, 9.797], [1.484, 5.181, 7.009], [7.299, 7.582, 7.597], [0.846, 4.913, 11.434], [7.88, 9.518, 9.325], [10.241, 2.534, 15.383], [5.354, 0.035, 5.978], [5.35, 7.876, 12.0], [2.321, 7.546, 5.941], [6.378, 5.994, 15.265], [5.291, 8.377, 19.507], [3.937, 4.824, 23.494], [6.382, 8.318, 23.542], [8.174, 3.246, 17.786], [6.702, 6.566, 21.73], [7.819, 1.319, 22.01], [3.486, 3.804, 14.851], [3.981, 6.563, 21.534], [3.552, 6.132, 17.844], [5.323, 1.17, 19.328], [9.236, 10.066, 21.533], [7.82, 4.818, 22.016], [9.19, 8.319, 23.491], [3.936, 1.319, 23.485], [2.57, 8.316, 22.012], [6.377, 1.314, 23.535], [4.231, 3.063, 19.475], [4.978, 8.559, 16.502], [8.858, 6.071, 17.276], [9.126, 10.076, 19.27], [5.539, 4.633, 19.886], [9.184, 1.321, 23.486], [10.384, 8.594, 18.8], [3.372, 9.754, 16.264], [10.484, 6.566, 23.119], [2.781, 8.203, 19.898], [2.571, 4.818, 22.016], [5.235, 10.064, 23.114], [6.701, 3.069, 21.728], [1.456, 10.067, 21.732], [6.742, 1.331, 17.786], [7.728, 10.182, 17.899], [6.381, 4.814, 23.546], [2.678, 10.188, 18.185], [9.229, 3.072, 21.534], [5.233, 6.565, 23.122], [2.567, 1.318, 22.014], [3.98, 3.074, 21.535], [9.281, 6.75, 19.231], [7.822, 8.316, 22.016], [9.875, 4.344, 16.494], [1.452, 6.566, 21.725], [2.528, 1.228, 16.131], [4.001, 6.357, 15.055], [8.173, 8.291, 19.908], [9.384, 2.882, 19.482], [9.188, 4.824, 23.492], [3.984, 10.064, 21.529], [1.45, 3.067, 21.724], [0.421, 3.446, 18.246], [8.341, 4.873, 19.779], [2.882, 4.723, 19.874], [2.093, 8.156, 16.827], [1.548, 1.464, 18.124], [2.764, 1.518, 19.892], [10.483, 10.066, 23.121], [4.593, 6.491, 19.53], [1.132, 8.314, 23.542], [1.126, 1.318, 23.543], [5.232, 3.067, 23.121], [5.519, 3.234, 17.708], [1.131, 4.814, 23.542], [6.182, 0.287, 14.033], [3.94, 8.317, 23.484], [4.205, 9.961, 19.522], [10.482, 3.067, 23.119], [2.044, 7.12, 15.069], [7.976, 1.439, 19.797], [4.149, 2.504, 16.191], [6.706, 10.065, 21.722], [9.23, 6.569, 21.533], [2.597, 1.718, 13.069], [6.165, 6.241, 18.036], [1.929, 5.839, 13.435], [1.993, 4.945, 18.128], [1.573, 7.929, 18.551], [5.031, 6.702, 16.603], [0.741, 6.222, 18.867], [10.546, 1.184, 19.564], [8.172, 6.408, 15.426], [2.932, 3.12, 17.814], [5.713, 8.571, 14.088], [1.208, 5.18, 16.298], [6.831, 4.568, 18.446], [1.234, 10.018, 12.524], [3.047, 8.819, 14.564], [9.22, 5.052, 14.816], [4.981, 4.871, 14.318], [5.099, 0.732, 16.678], [5.837, 2.861, 14.926], [1.436, 3.431, 13.801]]}, "run_times": ["melt and quench of 2 cells with the learned potential PET-MAD, 64 runs (164 atoms): 2,254 to 5,695 s each on 4 vCPUs (AMD EPYC, Intel Xeon).", "r²SCAN relaxation, 128 runs (164 atoms): 129 to 1,368 s each on 16 vCPUs (AMD EPYC, Intel Xeon).", "HSE06 single point, 4 runs (164 atoms): 398 to 776 s each on 16 vCPUs (AMD EPYC)."]}